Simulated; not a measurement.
{"material": "amorphous Zr₉₅Sr₅ oxide", "nominal_atomic_percent": {"O": 66.1, "Sr": 1.69, "Zr": 32.2}, "how_its_cells_were_made": "The learned potential PET-MAD-S 1.6 cooled 6 melts of about 100 atoms (starting temperature 3700 to 4000 K) at 81 to 260 K/ps, with its pressure corrected to DFT's, to 45% of their starting temperature, and then to 300 K in a few ps. VASP, in r²SCAN+rVV10 without spin, then relaxed each glass's atoms and volume at 0 K. Springs kept the hot anions from pairing. So fast a quench leaves more disorder than a real glass has, and the composition may really crystallise or unmix.", "cell": "Number 4 of 6. One cell's values scatter about the glass's.", "atoms_in_the_cell": {"O": 66, "Sr": 2, "Zr": 32}, "structure": {"method": "A learned potential's quench, last relaxed in r²SCAN+rVV10 by our DFT code.", "cubic_cell_side_angstrom": 10.991, "positions_angstrom": {"O": [[8.04, 3.81, 9.13], [6.11, 1.73, 9.98], [7.48, 1.37, 1.34], [6.41, 7.7, 3.48], [10.56, 4.75, 8.64], [1.4, 6.89, 7.68], [7.02, 6.04, 8.28], [6.34, 8.42, 6.57], [0.12, 10.86, 1.49], [4.19, 7.42, 8.54], [8.77, 10.6, 2.59], [10.19, 2.78, 1.21], [9.01, 9.37, 7.55], [6.55, 7.73, 10.07], [5.1, 3.77, 8.08], [4.03, 6.93, 2.4], [6.79, 4.19, 0.83], [2.86, 9.36, 3.5], [0.64, 6.68, 4.65], [5.04, 9.66, 0.07], [10.57, 3.85, 4.02], [0.1, 9.93, 9.21], [2.33, 4.46, 7.78], [7.65, 3.74, 6.49], [3.29, 9.94, 8.73], [8.34, 6.56, 5.86], [1.47, 9.49, 6.87], [5.19, 6.13, 0.42], [3.21, 0.92, 3.56], [5.1, 1.16, 7.52], [8.97, 5.57, 10.5], [10.84, 0.98, 7.62], [9.35, 8.09, 3.96], [6.23, 9.98, 8.6], [1.19, 3.4, 10.06], [0.81, 8.19, 2.22], [2.5, 3.8, 5.2], [7.68, 6.74, 1.23], [3.14, 1.7, 9.0], [2.79, 6.26, 10.64], [7.75, 0.97, 7.38], [0.4, 10.72, 4.44], [4.1, 0.97, 0.67], [9.64, 1.76, 9.91], [9.28, 7.09, 8.34], [0.3, 5.2, 0.34], [5.68, 2.14, 3.05], [4.1, 9.88, 6.02], [7.44, 5.05, 3.73], [2.37, 1.2, 6.47], [2.24, 3.11, 1.97], [7.17, 10.33, 4.97], [4.7, 4.43, 2.8], [8.03, 1.99, 4.39], [3.0, 6.99, 5.49], [9.81, 8.74, 0.9], [0.37, 7.52, 10.04], [10.01, 5.74, 2.47], [4.91, 2.94, 5.43], [8.6, 10.56, 10.4], [2.75, 8.97, 0.58], [1.59, 0.38, 10.48], [5.68, 10.27, 2.59], [1.87, 5.55, 2.57], [10.49, 5.03, 6.23], [4.06, 3.53, 0.14]], "Sr": [[10.23, 1.92, 5.47], [7.31, 9.15, 0.94]], "Zr": [[9.98, 3.71, 10.26], [5.78, 2.53, 0.88], [4.76, 0.16, 9.58], [6.77, 3.46, 4.68], [1.64, 0.26, 8.31], [0.82, 9.41, 0.18], [10.85, 8.27, 8.11], [6.69, 2.63, 8.16], [3.59, 2.9, 7.18], [9.76, 5.88, 4.47], [3.23, 8.33, 7.08], [3.65, 2.9, 3.75], [1.56, 5.45, 6.07], [3.89, 10.28, 1.88], [2.43, 2.18, 10.97], [2.34, 7.36, 3.44], [9.22, 0.18, 8.56], [3.4, 5.16, 1.28], [7.1, 0.57, 3.26], [6.03, 10.56, 6.68], [10.49, 9.53, 3.03], [1.37, 5.49, 9.41], [4.3, 7.79, 10.45], [6.19, 6.05, 2.41], [8.81, 5.21, 7.57], [0.34, 4.12, 2.26], [9.93, 6.77, 0.79], [2.36, 10.73, 5.02], [7.55, 8.25, 4.91], [7.37, 8.06, 8.26], [6.99, 5.64, 10.35], [9.38, 0.85, 0.78]]}}, "density": {"method": "The volume that VASP's r²SCAN+rVV10 gave after the learned potential's quench.", "known_error": "It was 4% from the measured density (root mean square) in 45 oxide glasses and dense films.", "g_per_cm3": 5.19}, "thermal_conductivity": {"method": "Calculated by the harmonic theory of Allen and Feldman, in r²SCAN+rVV10 without spin, by our plane-wave PAW DFT code. That relaxed the cell's atoms again at its volume, to 0.003 eV/Å, and found its force constants by perturbation theory, at 500 eV and Γ. They were interpolated to 4×4×4 wavevectors, with the long-ranged forces of the Born charges. A mode's diffusivity sums its couplings to the others by the heat flux, and we gave that sum's delta function a Gaussian's standard deviation of 1.1 meV, which is four spacings of the lower half of the modes. The modes have Bose–Einstein statistics, and the structure is frozen at every temperature. Anharmonicity, the long free paths of sound waves, any electrons' heat and a film's interfaces are left out.", "known_error": "It usually reads low, and it failed its check on films. For about 55 bulk oxide glasses at room temperature, it gave a median 0.8 of the measured value, and 0.65 to 1.1 for eight in ten. About a quarter of those were measured as diffusivities, which we multiplied by our own heat capacities. For 19 oxide and nitride films the median was 0.8 too, but that range was 0.5 to 1.6, and it predicted the changes between one laboratory's films no better than assuming none. In–Zn and In–Ga–Zn oxides read 0.45 to 0.75, and no oxide of Hf or Zr could be checked. Other temperatures are nearly unchecked, and the cold values can be much lower still, as Si₃N₄'s was at 100 K.", "at_300_k_w_per_m_k": 0.941, "along_x_y_and_z_at_300_k_w_per_m_k": [0.885, 0.991, 0.947], "by_temperature_w_per_m_k": {"100 K": 0.461, "150 K": 0.651, "200 K": 0.785, "250 K": 0.877, "300 K": 0.941, "400 K": 1.02, "500 K": 1.06, "600 K": 1.09}}, "dielectric_response": {"method": "Perturbation theory in r²SCAN+rVV10 by our DFT code, on a shifted 2×2×2 mesh, with the ions' part from the harmonic modes at Γ. One soft mode can dominate that part in a cell.", "known_error": "These weren't themselves checked against measurements. In 356 oxide cells both constants were a median 2% above those of a method in VASP, whose static constant erred by about 25% against measured oxides. That one was 1.6 to 1.8 times too high for five of nine films with much La or Zr, and only 0.4 to 0.6 of the four highest measured constants, those of Nb₂O₅, SrTa₂O₆, LaLuO₃ and a bismuth borate.", "electronic_dielectric_constant": 4.44, "static_dielectric_constant": 19.8, "mean_born_charges_e": {"O": -2.54, "Sr": 2.71, "Zr": 5.07}}, "notes_on_the_results": {"remarks": ["2 of the 6 melts showed Bragg peaks at first, and ended amorphous only when cooled again, faster."]}, "run_times": ["r²SCAN+rVV10 relaxation, perturbation theory with a field and Allen–Feldman sums in our DFT code (100 atoms): 584 s on 16 vCPUs (AMD EPYC)."]}